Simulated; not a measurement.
{"formula": "HgInAsSe", "space_group": "R3m", "property": "point defect", "of": {"defect": "In vacancy"}, "method": {"name": "r²SCAN+rVV10 supercell at one k-point, searched from several starting structures in PBEsol, corrected for its size, and set against HSE06's band edges", "program": "VASP 6.6.1, with our DFT code for the band edges and the permittivity, and pydefect 0.10.1 for the correction", "known_error": "This sort of defect wasn't checked systematically, but donors' levels deeper than 0.1 eV were 0.4 eV from measured ones on average, and anion vacancies' 0.6 eV; formation energies were 0.5 eV off for Schottky and Frenkel pairs, nearly all in halides, and a like calculation of neutral oxygen vacancies was 0.8 eV off; those tests had no host whose gap r²SCAN closes."}, "notes": ["At a charge of −1 or above, the vacancy's holes can bond the anions around it in many ways. So further starting structures brought those anions together, or moved one towards the empty site. The most promising new structures, if any, were also relaxed in r²SCAN+rVV10, and count where it finds them clearly lower. A still lower one isn't ruled out."], "caution": "Some of these results are doubtful; see the notes after them.", "structure": {"cell": {"a": 4.311, "c": 21.274}, "sites": [["Hg", "3a", 0, 0, 0], ["In", "3a", 0, 0, 0.4926], ["As", "3a", 0, 0, 0.1207], ["Se", "3a", 0, 0, 0.6159]], "relaxed_in": "r²SCAN+rVV10", "starting_structure": "a calculated one, made by putting other elements into a structure from the Materials Project or the Crystallography Open Database and relaxing it with the learned potential PET-OMat"}, "values": {"host_band_gap_eV": 0.2, "stable_charges": [1, 0], "transition_levels": [{"charges": "+1/0", "above_valence_band_eV": 0.2, "below_conduction_band_eV": 0.0, "kind": "shallow donor"}], "formation_energy_with_fermi_level_at_valence_band_top_eV": {"+1": 2.05, "0": 2.25, "-1": 2.98}, "formation_energy_with_fermi_level_in_mid_gap_eV": 2.15, "growth_for_these_energies": {"favours_the_defect": "most", "chemical_potentials_from_elements_at_0_K_eV": {"In": -0.72}, "in_equilibrium_with": ["the phases into which the crystal would decompose, in its place", "elemental As", "solid InAs from the Materials Project"]}}, "ground_state": {"method": "r²SCAN+rVV10", "program": "our DFT code", "energy_above_hull_meV_per_atom": 24, "magnetic_order": "none"}, "notes_on_the_results": {"notes": ["Charges from +1 to −3 were calculated, in a supercell of 48 atoms whose images lie 11.4 Å apart. There, at one mean-value k-point, away from Γ, VASP relaxed 23 defect structures with PBEsol, and then, with r²SCAN+rVV10, the best at each charge that the defect held. A relaxation stops, often at its first step in the second functional, once it is predicted to gain under 4 meV more in the first or 8 meV in the second, and that gain is counted. One that runs out of steps may have up to 50 meV left. The size correction (after Kumagai and Oba) uses a static permittivity of 16.0 to 18.5 by axis, from our DFT code's perturbation theory with r²SCAN. That functional gives this crystal next to no gap, so the permittivity is a rough one, from a coarse k-mesh that avoids the points of high symmetry.", "Aligned by the mean electrostatic potential, HSE06's valence-band top lies 0.18 eV below r²SCAN+rVV10's, and its conduction-band bottom 0.03 eV above r²SCAN+rVV10's, whose gap is 0.00 eV with the supercell's settings. Since its bands meet or nearly do, r²SCAN+rVV10's edges needn't be the same states as HSE06's, so whatever rests on them is rough. Spin–orbit coupling is left out, and may narrow that gap by up to a few tenths of an eV. Unless it is said below, a deep level stays put while those edges move, so its depth changes by that edge's shift.", "The level (+1/0) is shallow: no deeper state of its electron was found by a search that began in PBEsol, and a hydrogen-like model with a calculated band mass of 0.064 free-electron masses binds it by under 0.01 eV. No negative state was found to be stable in the gap (though the crossing (+1/−1) lies only 0.26 eV inside the conduction band).", "At a charge of +1, one As atom nearby moves 2.5 Å, into the empty site, and then has 1 Se at 2.46 Å and 2 As at 2.52 Å.", "At a charge of −1 it or the atoms near it can rearrange, but the best such structure that was found misses being stable by 0.53 eV where it comes nearest: one As atom nearby moves 1.0 Å towards the site, and then has 1 Se at 2.47 Å and 2 In at 2.68 to 2.76 Å.", "These energies put the crystal 24 meV per atom above its competing phases of other formulas, which is within the functional's error, so it is taken as level with them, which narrows the chemical potentials' range or fixes them.", "With the Fermi level at the valence-band top, the formation energy is 3.91 eV at a charge of −3. By these runs that charge is never stable, and in a larger cell the defect may not keep it.", "At a charge of +1 it has in effect become As on In's site beside a vacancy of As. No barrier to that change was calculated, so a plain vacancy may persist, with other levels. With so narrow a gap in r²SCAN the bands are far from parabolic, so the band mass is rough, and so is a shallow level's depth. Only the nearest neighbours are listed, so longer bonds may be left out.", "The remaining notes are on the crystal's structure and ground state.", "The ground state's bands, in r²SCAN+rVV10, touch or overlap only slightly, and that functional can close a real gap."]}, "run_times": {"this_property": ["Our DFT code, r²SCAN single point, 2 runs (4 atoms): 4 s (108 k-points) and 31 s (2,048 k-points) on 4 vCPUs (AMD EPYC).", "Our DFT code, r²SCAN single point with band energies, 2 runs (4 atoms, 500 k-points): 13 s (bands at 3 k-points) and 22 s (bands at 213 k-points) on 4 vCPUs (AMD EPYC).", "Our DFT code, r²SCAN single point with band energies (4 atoms, 500 k-points, bands at 663 k-points): 14 s on 16 vCPUs (AMD EPYC).", "Our DFT code, HSE06 single point (4 atoms, 196 k-points): 37 s on 16 vCPUs (AMD EPYC).", "Our DFT code, HSE06 single point with band energies, 2 runs (4 atoms, 196 k-points, bands at 3 k-points): 47 to 57 s each on 16 vCPUs (AMD EPYC).", "Our DFT code, r²SCAN single point with band energies (4 atoms, 196 k-points, bands at 4 k-points): 4 s on 4 vCPUs (AMD EPYC).", "Our DFT code, r²SCAN DFPT permittivity and Born charges with their ground state (4 atoms, 64 k-points): 82 s on 4 vCPUs (AMD EPYC).", "Our DFT code, r²SCAN DFPT Γ-point phonons with their ground state (4 atoms, 64 k-points): 3.2 min on 4 vCPUs (AMD EPYC).", "pydefect, finite-size charge corrections, 28 runs: 2 to 4 s each on 4 vCPUs (AMD EPYC), summing to 71 s.", "Its runs, timed or not, include those on the perfect crystal, and any on an element, but not those behind its hull of competing phases."]}}